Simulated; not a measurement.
{"formula": "Cu2MgSiSe4", "space_group": "I-42m", "property": "phonon spectrum", "method": {"name": "harmonic phonons by finite displacements in r²SCAN", "program": "The DFT code for the forces and phonopy 4.13 for the interpolation, with our own scripts for the force constants and sums", "known_error": "In our tests of r²SCAN on insulators without moments, the highest optical frequency at Γ, without any longitudinal shift, was typically 1.3% from the measured one (91 crystals) and the entropy at 298 K 1.2% (62), with nine in ten within about 6 and 4%, but one soft polar mode was 30% too low."}, "notes": ["The force constants are from frozen waves at 4 distinct wavevectors, on a superlattice that is at least 11 Å across.", "The LO–TO splitting is from Born charges and ε∞ found by perturbation theory with r²SCAN.", "The optical frequencies at Γ are without the shift of the longitudinal modes.", "The sums over the modes are given whether or not the crystal survives to each temperature, and leave out anharmonicity and thermal expansion.", "An instability between the calculated wavevectors could be missed, as could a weak one to a uniform strain.", "The Debye temperature is that of a Debye spectrum with the same mean frequency, and can lie far from the usual one, which rests on the sound waves.", "The dispersion's lines are in the reciprocal axes of the conventional cell, and run from Γ up to the wave that doubles the primitive cell. A point with * is interpolated, which is least sure for the lowest branches, and can make a real mode imaginary. At ζ = 0 the longitudinal modes have their shift for that direction.", "Wavevectors q are in the reciprocal axes of the conventional cell.", "The remaining notes are on the crystal's structure and ground state.", "r²SCAN puts Cu's and Ag's filled d levels too high, so such a compound's gap is typically 0.6 to 1.1 eV too narrow, and can close."], "structure": {"cell": {"a": 5.681, "c": 10.869}, "sites": [["Cu", "4d", 0, 0.5, 0.25], ["Mg", "2a", 0, 0, 0], ["Si", "2b", 0, 0, 0.5], ["Se", "8i", 0.228, 0.228, 0.3718]], "relaxed_in": "r²SCAN", "starting_structure": "a calculated one from the Open Quantum Materials Database"}, "values": {"has_imaginary_modes": false, "highest_frequency_cm-1": 431, "optical_frequencies_at_gamma_cm-1": [62, 62, 69, 99, 99, 118, 147, 172, 172, 172, 175, 194, 194, 207, 214, 268, 268, 273, 383, 383, 408], "highest_longitudinal_frequency_at_gamma_cm-1": 431, "frequencies_at_zone_boundary_cm-1": {"q = (1/2, 1/2, 0)": [45, 54, 59, 61, 63, 73, 84, 90, 147, 148, 154, 156, 184, 185, 194, 198, 199, 214, 270, 271, 278, 391, 407, 412], "q = (1/2, 0, 1/2)": [51, 56, 62, 64, 83, 89, 90, 126, 128, 142, 145, 162, 164, 185, 192, 199, 202, 207, 258, 277, 287, 394, 394, 407], "q = (0, 0, 1)": [53, 53, 56, 66, 66, 88, 88, 98, 107, 126, 170, 170, 180, 191, 192, 194, 194, 215, 270, 270, 272, 396, 396, 431]}, "dispersion_cm-1": {"(ζ, 0, 0)": {"ζ = 0": [0, 0, 0, 62, 63, 69, 99, 99, 118, 147, 172, 172, 173, 175, 194, 197, 207, 214, 268, 273, 289, 383, 399, 408], "ζ = 1/4*": [33, 40, 57, 61, 68, 78, 95, 97, 122, 149, 161, 166, 170, 178, 194, 199, 206, 212, 263, 276, 290, 387, 399, 403], "ζ = 1/2*": [53, 54, 64, 65, 81, 88, 90, 126, 127, 141, 146, 163, 164, 184, 194, 199, 201, 207, 258, 277, 288, 393, 400, 402], "ζ = 3/4*": [53, 58, 59, 69, 76, 87, 89, 110, 118, 132, 161, 168, 173, 189, 194, 194, 198, 208, 264, 275, 279, 395, 397, 419], "ζ = 1": [53, 53, 56, 66, 66, 88, 88, 98, 107, 126, 170, 170, 180, 191, 192, 194, 194, 215, 270, 270, 272, 396, 396, 431]}, "(ζ, ζ, 0)": {"ζ = 0": [0, 0, 0, 62, 63, 69, 99, 99, 118, 147, 172, 172, 173, 175, 194, 197, 207, 214, 268, 273, 289, 383, 399, 408], "ζ = 1/8*": [22, 28, 46, 63, 67, 68, 95, 99, 121, 148, 167, 167, 173, 176, 193, 199, 206, 213, 269, 269, 291, 387, 398, 405], "ζ = 1/4*": [38, 54, 65, 65, 68, 78, 84, 99, 127, 151, 156, 161, 172, 179, 193, 200, 204, 212, 267, 270, 289, 395, 396, 404], "ζ = 3/8*": [46, 57, 63, 64, 69, 74, 87, 87, 137, 153, 155, 156, 178, 183, 193, 200, 201, 214, 270, 270, 281, 393, 403, 409], "ζ = 1/2": [45, 54, 59, 61, 63, 73, 84, 90, 147, 148, 154, 156, 184, 185, 194, 198, 199, 214, 270, 271, 278, 391, 407, 412]}, "(0, 0, ζ)": {"ζ = 0": [0, 0, 0, 62, 62, 69, 99, 99, 118, 152, 172, 172, 172, 175, 194, 194, 207, 214, 268, 268, 277, 383, 383, 431], "ζ = 1/4*": [19, 19, 33, 63, 63, 67, 98, 98, 116, 150, 172, 172, 174, 176, 194, 194, 206, 214, 269, 269, 276, 385, 385, 431], "ζ = 1/2*": [36, 36, 62, 63, 64, 64, 95, 95, 110, 144, 171, 171, 178, 178, 193, 193, 203, 214, 269, 269, 274, 390, 390, 431], "ζ = 3/4*": [49, 49, 58, 65, 65, 88, 91, 91, 105, 135, 170, 170, 180, 185, 193, 193, 198, 215, 270, 270, 272, 394, 394, 431], "ζ = 1": [53, 53, 56, 66, 66, 88, 88, 98, 107, 126, 170, 170, 180, 191, 192, 194, 194, 215, 270, 270, 272, 396, 396, 431]}}, "density_of_states": {"bin_width_cm-1": 25, "percent_of_modes": [0, 4, 16, 11, 4, 7, 12, 15, 7, 0, 7, 5, 0, 0, 0, 7, 5, 0]}, "mean_frequency_cm-1": 181, "mean_frequency_by_element_cm-1": {"Cu": 117, "Mg": 234, "Si": 352, "Se": 157}, "debye_temperature_of_the_mean_frequency_K": 347, "widest_gap_cm-1": 92, "branch_groups": [{"branches": 18, "range_cm-1": [0, 215], "kinetic_energy_percent": {"Se": 60, "Cu": 33}}, {"branches": 3, "range_cm-1": [258, 291], "kinetic_energy_percent": {"Mg": 75, "Se": 25}}, {"branches": 3, "range_cm-1": [383, 431], "kinetic_energy_percent": {"Si": 83, "Se": 15}}], "zero_point_energy_meV_per_atom": 33.7, "vibrational_free_energy_meV_per_atom": {"50 K": 33, "100 K": 28, "200 K": 8, "298 K": -22, "600 K": -158, "1000 K": -397}, "vibrational_entropy_J_per_K_mol_atoms": {"50 K": 4.6, "100 K": 12.5, "200 K": 25.3, "298 K": 34.1, "600 K": 50.8, "1000 K": 63.4}, "isochoric_heat_capacity_J_per_K_mol_atoms": {"50 K": 7.9, "100 K": 15.2, "200 K": 21.1, "298 K": 23.0, "600 K": 24.4, "1000 K": 24.8}, "isochoric_specific_heat_at_298_K_J_per_g_K": 0.372, "mean_on_site_force_constant_N_per_m": {"Cu": 62, "Mg": 87, "Si": 225, "Se": 145}, "rms_displacement_along_one_axis_at_298_K_Å": {"Cu": 0.134, "Mg": 0.123, "Si": 0.092, "Se": 0.101}, "rms_displacement_along_one_axis_at_0_K_Å": {"Cu": 0.054, "Mg": 0.062, "Si": 0.048, "Se": 0.043}, "rms_displacement_by_axis_at_298_K_Å": {"Cu": {"c": 0.138, "perpendicular to c": 0.133}, "Mg": {"c": 0.136, "perpendicular to c": 0.116}, "Si": {"c": 0.09, "perpendicular to c": 0.093}, "Se": {"c": 0.101, "perpendicular to c": 0.102}}}, "ground_state": {"method": "r²SCAN", "program": "dft", "energy_above_hull_meV_per_atom": 15, "magnetic_order": "none"}, "notes_on_the_results": {"notes": ["The zone's boundary is listed only where a wave doubles the cell. The softest mode there has 55% of its kinetic energy on Cu and 45% on Se, and moves the atoms mostly perpendicular to c. Cu moves furthest."]}, "run_times": {"this_property": ["r²SCAN single point, 11 runs (8 atoms, 128 k-points): 15 to 34 s each on 4 vCPUs (AMD EPYC), summing to 5.3 min.", "r²SCAN single point, 24 runs (16 atoms, 64 k-points): 17 to 30 s each on 16 vCPUs (AMD EPYC), summing to 8.3 min.", "r²SCAN DFPT permittivity and Born charges with their ground state (8 atoms, 147 k-points, further k-points of its own for the field's response): 19 s on 16 vCPUs (AMD EPYC).", "phonopy, phonon spectrum and thermal properties from given force constants (8 atoms): 2 s on 4 vCPUs (AMD EPYC).", "phonopy, phonon density of states from given force constants (8 atoms): 2 s on 4 vCPUs (AMD EPYC).", "phonopy, phonon dispersion from given force constants (8 atoms): 1 s on 4 vCPUs (AMD EPYC).", "Together these used 2.7 vCPU-hours."]}}